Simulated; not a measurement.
{"formula": "BiF3", "space_group": "Imm2", "property": "point defect", "of": {"defect": "Bi vacancy"}, "method": {"name": "r²SCAN+rVV10 supercell at one k-point, searched from several starting structures in PBEsol, corrected for its size, and set against HSE06's band edges", "program": "VASP 6.6.1, with our DFT code for the band edges and the permittivity, and pydefect 0.10.1 for the correction"}, "notes": ["Charges from +1 to −3 were calculated, in a supercell of 52 atoms whose images lie 9.6 Å apart. There, at one mean-value k-point, away from Γ, VASP relaxed 18 defect structures with PBEsol, and then, with r²SCAN+rVV10, the best at each charge that the defect held. A relaxation stops, often at its first step in the second functional, once it is predicted to gain under 4 meV more in the first or 8 meV in the second, and that gain is counted. One that runs out of steps may have up to 50 meV left. The size correction (after Kumagai and Oba) uses a static permittivity of 8 to 61 by axis.", "Only the nearest neighbours are listed, so longer bonds may be left out.", "The remaining notes are on the crystal's structure and ground state.", "Without spin–orbit coupling, the gap in r²SCAN+rVV10 of a compound of Pb, Bi or Po can be far wider than the real one, as it is in PbTe and Bi₂Te₃.", "With spin–orbit coupling a gap in r²SCAN+rVV10 is usually too narrow, so it needn't be nearer the real one than the gap without."], "caution": "Some of these results are doubtful; see the notes after them.", "values": {"stable_charges": null, "transition_levels": null, "formation_energy_with_fermi_level_at_valence_band_top_eV": null, "formation_energy_with_fermi_level_in_mid_gap_eV": null}, "structure": {"cell": {"a": 3.85, "b": 6.178, "c": 4.711}, "sites": [["Bi", "2a", 0, 0, 0], ["F", "2b", 0, 0.5, 0.2485], ["F", "4d", 0, 0.2734, 0.7073]], "relaxed_in": "r²SCAN+rVV10", "starting_structure": "a calculated one from the Alexandria database"}, "ground_state": {"method": "r²SCAN+rVV10", "program": "our DFT code", "energy_above_hull_meV_per_atom": 55, "magnetic_order": "none"}, "notes_on_the_results": {"notes": ["The band edges are HSE06's, by our DFT code, 6.6 eV apart. Aligned by the mean electrostatic potential, HSE06's valence-band top lies 0.74 eV below r²SCAN+rVV10's, and its conduction-band bottom 0.37 eV above r²SCAN+rVV10's, whose gap is 5.48 eV with the supercell's settings. These values leave out spin–orbit coupling, which narrows the ground state's gap by 0.91 eV. Unless it is said below, a deep level stays put while those edges move, so its depth changes by that edge's shift.", "The defect's levels aren't settled, since at a charge of +1, 0, −1 and −3 the whole cell rearranged. Started from the same rearrangement, the perfect supercell gains nothing that matters in PBEsol, so the rearrangement is the defect's own, and reaches too far for this cell.", "The study goes on without counting those runs of the defect, so none of the numbers below is settled. That leaves no calculated state at a charge of +1, 0 and −3, though one there may be stable. It may lie far lower, so any formation energy below may be far too high, and any charge beyond those that were calculated is a guess. As the Fermi level rises through the gap, the defect's charge goes from 0 to −1. (0/−1) isn't settled: at a charge of 0, a state that holds its hole may be missing. It isn't known whether the defect can turn positive.", "At a charge of −1, one F atom nearby moves 1.8 Å, and then has 2 F at 1.66 to 1.70 Å, while 2 other F atoms move 0.9 to 1.0 Å.", "Formation energy, not settled: 2.20 eV with the Fermi level in mid-gap (5.45 eV or less at the valence-band top and −1.09 eV at the conduction-band bottom), under the conditions of growth that favour the defect most, with a chemical potential, counted from the element at 0 K, of −7.20 eV for Bi, in equilibrium with F₂ gas at 1000 K and 1 bar. Under the conditions that favour it least, it costs 7.20 eV more. Where the energy is below zero, the defect would form until it had moved the Fermi level.", "At a charge of +1, 0, −1 and −3 at least one starting structure didn't settle, or rearranged the whole cell, and is left out. At a charge of −1 or above, the vacancy's holes can bond the anions around it in many ways. So further starting structures brought those anions together, or moved one towards the empty site. The most promising new structures, if any, were also relaxed in r²SCAN+rVV10, and count where it finds them clearly lower. A still lower one isn't ruled out. Not every starting structure settled in the search for a distortion that traps a hole at a charge of −1, so a lower state at a charge of 0 may have been missed.", "These further numbers aren't settled. States at a charge of +1, 0, −1 and −3 aren't counted, since the whole cell rearranged. If they are counted, then by r²SCAN+rVV10's own states, at +1, 0, −1 and −3, (0/−1) lies 0.13 eV inside the valence band, (+1/−1) lies 0.86 eV above the valence-band top, (−1/−3) lies 1.65 eV above the valence-band top and the uncounted state at a charge of 0 misses being stable by 0.98 eV. The formation energy in mid-gap is then −2.36 eV, under the conditions of growth that favour the defect most. At a charge of 0 the search for a trapped hole found one that is bound by 1.31 eV, but its level reached the gap's other edge, where this method can't follow it. The distortion that traps the hole costs 1.74 eV, so that its light would peak at 3.53 eV.", "The remaining notes are on the crystal's structure and ground state.", "The crystal lies 55 meV per atom above another structure of this formula, one from the Materials Project in space group Pnma."], "on_the_method": {"known_error": "This sort of defect wasn't checked systematically, but donors' levels deeper than 0.1 eV were 0.4 eV from measured ones on average, and anion vacancies' 0.6 eV; formation energies were 0.5 eV off for Schottky and Frenkel pairs, nearly all in halides, and a like calculation of neutral oxygen vacancies was 0.8 eV off."}}, "run_times": {"this_property": ["Our DFT code, r²SCAN single point, 2 runs (4 atoms): 4 s (144 k-points) and 7 s (640 k-points) on 4 vCPUs (AMD EPYC).", "Our DFT code, r²SCAN single point with band energies, 3 runs (4 atoms): from 6 s (144 k-points, bands at 42 k-points) to 9 s (144 k-points, bands at 183 k-points) on 4 vCPUs (AMD EPYC), summing to 22 s.", "Our DFT code, HSE06 single point with band energies (4 atoms, 108 k-points, bands at 5 k-points): 18 s on 16 vCPUs (AMD EPYC).", "Our DFT code, r²SCAN DFPT Γ-point phonons, permittivity and Born charges with their ground state (4 atoms, 144 k-points, further k-points of its own for the field's response): 11 s on 4 vCPUs (AMD EPYC).", "pydefect, finite-size charge corrections, 28 runs: 2 to 3 s each on 4 vCPUs (AMD EPYC), summing to 67 s.", "Its runs, timed or not, include those on the perfect crystal, and any on an element, but not those behind its hull of competing phases."]}}